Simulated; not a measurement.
{"formula": "Y12Fe6Sn", "space_group": "Im-3", "property": "relaxed structure and formation energy", "method": {"name": "r²SCAN", "program": "dft", "known_error": "On magnetic metals in our tests, it missed measured formation enthalpies by 0.08 eV per atom and volumes by 2% on average. Its competing phases and elements may have used any of our builds. Put on one zero, their energies agreed within 0.13 meV per atom in nine of ten, but about one magnetic run in fifty ended in another state."}, "notes": ["A learned potential took the relaxation's first steps, and DFT finished it. No distortion of lower symmetry was looked for, except any that an order of spins or orbitals brings, so the crystal may be unstable against one.", "The values with spin–orbit coupling rest on a further run, with no atom moved and the spins started along c. All the others leave it out.", "The hull is built from a list of measured and predicted phases of these elements, in the same method. Most of those were relaxed by a learned potential and then loosely by DFT, which in a few left the potential's cell as it was.", "In our tests the cohesive energies of 22 transition metals missed by 0.4 eV per atom on average, and a compound carries its elements' errors in proportion.", "The states at the Fermi level are averaged over about 0.1 eV.", "The formation energy is relative to hcp Y (ferromagnetic in r²SCAN, unlike the real metal; the moments lower that metal by about 40 meV per Y atom), ferromagnetic bcc Fe and grey Sn.", "Our list of phases has no other structure of this formula, so none was compared.", "r²SCAN puts the magnetic metals Cr, Fe and Co too low in energy beside many of their compounds, so one that has been made can seem unstable, most of all where that element is among its competing phases. In our tests, the formation energies of CoSb, Co₂P, Zr₂Co, HfCo₂, FeGe, FeSi and Cr₃Si lay about 0.1 to 0.2 eV per atom above measured ones, but those of Pt's alloys with Cr or Fe (CrPt₃, FePt, FePt₃ and Fe₃Pt) lay about as far below. r²SCAN puts grey tin, the reference for Sn, about 0.1 eV per atom too far below white tin, the metal (against the real difference in Mehl et al., arXiv:2010.07168). So a metal's formation energy can be about 0.1 eV too high for each Sn atom, as our fit to measured intermetallics also finds, with a wide scatter. That changes its energy above the hull only where elemental Sn is a competing phase.", "r²SCAN can give a metal moments that are too large, or that the real one lacks, and can choose the wrong order."], "structure": {"cell": {"a": 9.835}, "sites": [["Y", "24g", 0, 0.1941, 0.297], ["Fe", "12e", 0.1108, 0, 0.5], ["Sn", "2a", 0, 0, 0]], "relaxed_in": "r²SCAN", "before_relaxation": {"source": "a calculated one from the Alexandria database", "space_group": "Im-3", "cell": {"a": 9.76}, "sites": [["Y", "24g", 0, 0.1955, 0.2986], ["Fe", "12e", 0.1085, 0, 0.5], ["Sn", "2a", 0, 0, 0]]}}, "values": {"formation_energy_eV_per_atom": -0.045, "energy_above_hull_meV_per_atom": 94, "cohesive_energy_eV_per_atom": 4.29, "band_gap_eV": 0.0, "states_at_fermi_level_per_eV_per_atom": 0.89, "unenhanced_sommerfeld_coefficient_mJ_per_K2_per_mol_of_atoms": 2.1, "density_g_per_cm3": 5.31, "volume_Å3_per_atom": 25.04, "magnetic_order": "ferromagnetic", "kind_of_order_is_decided_in_this_method": true, "net_moment_μB_per_formula_unit": 8.9, "formation_energy_with_spin_orbit_eV_per_atom": -0.045, "band_gap_with_spin_orbit_eV": 0.0, "states_at_fermi_level_with_spin_orbit_per_eV_per_atom": 0.89, "dimensions_of_bonding": 3, "is_polar": false, "nearest_neighbours_Å": {"Fe–Fe": 2.18, "Y–Fe": 2.77, "Y–Sn": 3.49}, "neighbours": {"Y": "4 Fe (1 at 2.77, 2 at 2.97 and 1 at 3.52 Å), 1 Sn at 3.49 Å and 8 Y (4 at 3.61 and 4 at 3.63 Å)", "Fe": "1 Fe at 2.18 Å and 8 Y (2 at 2.77, 4 at 2.97 and 2 at 3.52 Å)", "Sn": "12 Y at 3.49 Å [icosahedron]"}, "lowest_mixture_of_other_formulas": [{"formula": "Y6Fe13Sn", "space_group": "I4/mcm", "share_of_atoms": 0.486, "formation_energy_eV_per_atom": -0.15, "structure_is_by_analogy": true}, {"formula": "Y", "share_of_atoms": 0.439}, {"formula": "Y5Sn3", "space_group": "P6_3/mcm", "share_of_atoms": 0.076, "formation_energy_eV_per_atom": -0.866, "structure_is_from": "the Materials Project"}], "energy_above_that_mixture_meV_per_atom": 94}, "notes_on_the_results": {"notes": ["The relaxed crystal is itself among the listed phases, one from Alexandria."]}, "run_times": {"relaxation_and_ground_state": ["The learned potential PET-OMat, first guess at the structure, which DFT may not use (19 atoms): 9 s on 4 vCPUs (Intel Xeon).", "r²SCAN single point, 2 runs (19 atoms): 11 s (5×5×5 k-mesh, light settings) and 15 s (3×3×3 k-mesh, spin-polarised) on 4 vCPUs (AMD EPYC).", "r²SCAN single point, 15 runs (spin-polarised): from 9 s (19 atoms, 5×5×5 k-mesh, light settings) to 1.8 min (38 atoms, 96 k-points) on 16 vCPUs, summing to 7.2 min.", "r²SCAN relaxation, 2 runs (spin-polarised, 5 steps): 17 s (19 atoms, 5×5×5 k-mesh) and 2.1 min (38 atoms, 54 k-points) on 16 vCPUs (AMD EPYC).", "r²SCAN single point with band energies (19 atoms, 6×6×6 k-mesh, bands at 35 k-points, spin-polarised): 29 s on 16 vCPUs (AMD EPYC).", "r²SCAN single point with density of states (19 atoms, 4×4×4 k-mesh, 8×8×8 k-mesh for the density of states, spin-polarised): 20 s on 16 vCPUs (AMD EPYC).", "r²SCAN+SOC single point with density of states (19 atoms, 4×4×4 k-mesh, 8×8×8 k-mesh for the density of states): 1.7 min on 16 vCPUs (AMD EPYC).", "Together these used 3.3 vCPU-hours."]}}